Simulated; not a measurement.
{"material": "amorphous Si₆₉H₂₀N₁₁ at 2.355 g/cm³", "nominal_atomic_percent": {"H": 20.0, "N": 11.0, "Si": 69.0}, "how_its_cells_were_made": "Learned potentials (NEPs) cooled 6 melts of about 116 atoms (starting temperature 2700 to 3100 K) at 5.8 to 27 K/ps, at the stated density. Of several coolings of each, the amorphous one of lowest energy was annealed by the learned potential PET-MAD. The amorphous ones were 6 from NEP89. VASP, in r²SCAN+rVV10 without spin, then relaxed each glass's atoms at 0 K. Springs hindered gas molecules from forming while it was hot. The density is an input. So fast a quench leaves far more dangling bonds than a real film has, and the composition may really crystallise or unmix.", "cell": "Number 2 of 6. One cell's values scatter about the glass's.", "atoms_in_the_cell": {"H": 23, "N": 13, "Si": 80}, "structure": {"method": "A learned potential's quench, last relaxed in r²SCAN+rVV10 by our DFT code.", "cubic_cell_side_angstrom": 12.002, "positions_angstrom": {"H": [[1.5, 6.2, 4.23], [11.37, 7.33, 4.71], [6.27, 0.05, 2.87], [0.27, 8.94, 7.75], [10.98, 6.01, 1.23], [10.59, 5.05, 5.72], [6.45, 10.16, 4.65], [11.39, 7.65, 6.67], [9.47, 0.86, 3.99], [3.01, 6.08, 5.24], [8.19, 1.16, 1.06], [11.45, 5.31, 3.53], [1.25, 8.09, 5.17], [0.87, 4.83, 6.27], [7.6, 8.2, 5.9], [10.43, 1.94, 1.4], [10.24, 0.42, 8.45], [9.48, 6.9, 5.53], [9.79, 6.69, 2.85], [2.49, 4.78, 1.72], [1.71, 7.3, 6.82], [5.94, 0.83, 0.76], [9.46, 0.03, 11.81]], "N": [[3.9, 8.9, 6.97], [7.51, 6.44, 3.97], [6.28, 7.82, 8.16], [2.0, 10.84, 8.11], [2.3, 8.36, 9.18], [7.56, 5.78, 6.83], [4.69, 10.11, 9.2], [5.38, 6.98, 5.66], [3.8, 6.35, 8.0], [10.26, 10.31, 2.03], [7.73, 5.96, 9.72], [9.29, 7.52, 8.09], [8.74, 0.33, 3.53]], "Si": [[2.39, 0.45, 7.49], [9.71, 4.15, 4.91], [10.08, 3.2, 0.65], [0.17, 6.58, 3.74], [3.15, 4.71, 10.96], [7.1, 10.2, 1.85], [3.45, 1.17, 1.56], [7.0, 2.51, 9.79], [1.86, 7.44, 0.26], [10.28, 8.84, 1.0], [2.16, 6.93, 8.18], [10.44, 6.99, 9.35], [3.82, 9.93, 1.95], [2.2, 2.66, 10.59], [3.74, 9.71, 5.42], [5.02, 3.79, 4.57], [4.85, 7.49, 7.2], [0.37, 5.64, 8.99], [4.45, 5.21, 9.14], [3.6, 1.4, 9.21], [7.89, 8.19, 0.95], [0.3, 7.9, 1.86], [11.79, 10.87, 5.58], [4.07, 7.98, 0.78], [3.91, 4.68, 1.14], [1.08, 3.43, 5.78], [10.46, 10.65, 9.36], [4.03, 11.41, 0.24], [9.92, 1.28, 7.26], [8.88, 3.0, 8.52], [7.25, 0.14, 0.51], [5.09, 3.05, 8.52], [11.77, 4.78, 0.91], [8.84, 5.61, 3.23], [2.74, 3.17, 4.17], [6.17, 5.79, 10.54], [7.09, 6.84, 5.55], [4.36, 6.01, 4.65], [6.26, 0.62, 5.87], [6.07, 2.86, 6.45], [11.74, 11.24, 2.17], [3.93, 0.02, 5.66], [9.12, 5.6, 10.71], [1.05, 3.6, 2.46], [1.53, 2.09, 0.72], [5.12, 2.76, 1.29], [0.3, 10.42, 7.81], [8.1, 10.66, 8.85], [6.66, 7.43, 2.8], [7.09, 0.24, 10.22], [1.94, 10.79, 11.59], [0.26, 0.56, 4.04], [1.52, 9.78, 2.48], [8.26, 11.57, 6.69], [8.13, 4.2, 1.48], [1.06, 5.59, 11.19], [2.7, 0.88, 3.8], [7.11, 0.94, 3.73], [9.57, 10.01, 5.42], [0.3, 0.26, 0.21], [1.53, 9.49, 4.77], [6.63, 3.07, 3.01], [9.95, 7.91, 6.5], [1.34, 8.85, 10.56], [4.86, 11.62, 10.09], [5.53, 9.43, 3.67], [3.21, 9.62, 8.4], [8.06, 4.12, 6.64], [10.35, 2.75, 10.34], [0.39, 1.85, 7.34], [6.59, 3.8, 11.73], [10.5, 0.43, 10.82], [8.98, 10.63, 3.18], [6.2, 9.15, 9.31], [0.36, 3.26, 9.25], [11.54, 2.79, 4.13], [6.06, 7.94, 11.43], [11.01, 8.86, 10.69], [4.65, 6.45, 2.36], [7.72, 6.79, 8.22]]}}, "density": {"method": "It's an input.", "g_per_cm3": 2.36}, "pressure": {"method": "The static pressure at that density, in r²SCAN+rVV10 by our DFT code.", "known_error": "It was within 1.5 GPa of VASP's in 19 films. It depends on the quench, and isn't a prediction of a deposited film's stress.", "gpa": 3.0}, "thermal_conductivity": {"method": "Calculated by the harmonic theory of Allen and Feldman, in r²SCAN+rVV10 without spin, by our plane-wave PAW DFT code. That relaxed the cell's atoms again at its volume, to 0.003 eV/Å, and found its force constants by perturbation theory, at 500 eV and the k-point (¼, ¼, ¼). They were interpolated to 4×4×4 wavevectors, with the long-ranged forces of the Born charges. A mode's diffusivity sums its couplings to the others by the heat flux, and we gave that sum's delta function a Gaussian's standard deviation of 1.2 meV, which is four spacings of the lower half of the modes. The modes have Bose–Einstein statistics, and the structure is frozen at every temperature. Anharmonicity, the long free paths of sound waves, any electrons' heat and a film's interfaces are left out.", "known_error": "It failed its check, and can read far too low. For 17 films of silicon nitride, silicon and carbon at room temperature, it gave a median 0.7 of the measured value, and 0.4 to 1.0 for eight in ten. It told them apart no better than one constant does. Hydrogenated silicon came out at a third of the measured value, and a bulk diamond-like carbon at under a tenth. Three carbon films read 0.8 to 1.5 at room temperature, and 0.4 to 0.9 at 100 K.", "cautions": ["Some of these results are doubtful; see the notes after them."], "at_300_k_w_per_m_k": 0.714, "along_x_y_and_z_at_300_k_w_per_m_k": [0.761, 0.649, 0.731], "by_temperature_w_per_m_k": {"100 K": 0.407, "150 K": 0.544, "200 K": 0.627, "250 K": 0.679, "300 K": 0.714, "400 K": 0.753, "500 K": 0.774, "600 K": 0.786}, "notes_on_the_results": {"cautions": ["In this cell, halving or doubling the Gaussian changes the value at 100 K by 12%."]}}, "dielectric_response": {"method": "Perturbation theory in r²SCAN+rVV10 by our DFT code, on a shifted 2×2×2 mesh, with the ions' part from the harmonic modes at Γ. One soft mode can dominate that part in a cell.", "known_error": "These weren't checked against measurements, and defect levels in a quenched cell's gap can inflate them. In 16 cells the electronic constant was a median 7% above that of a method in VASP, and the static one 11%.", "electronic_dielectric_constant": 13.5, "static_dielectric_constant": 16.5, "mean_born_charges_e": {"H": -0.66, "N": -3.42, "Si": 0.75}}, "run_times": ["r²SCAN+rVV10 relaxation, perturbation theory with a field and Allen–Feldman sums in our DFT code (116 atoms): 1,614 s on 16 vCPUs (AMD EPYC)."]}